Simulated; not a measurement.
{"formula": "RbCuC2", "space_group": "P4_2/mmc", "property": "lattice thermal conductivity", "of": {"temperature_K": 600}, "method": {"name": "the phonons' Boltzmann equation with three-phonon, four-phonon and isotope scattering, and wave-like tunnelling between branches, on forces from r²SCAN", "program": "The DFT code, phono3py 4.13 and FourPhonon 1.3, with our own scripts for the force constants", "known_error": "In our tests near 300 K, some in PBEsol, crystals that were too anharmonic for this method or had imaginary modes came out at 0.3 to 4 times the measured value."}, "notes": ["Wavevectors q are in the reciprocal axes of the conventional cell.", "The remaining notes are on the crystal's structure and ground state.", "In an intermetallic compound, boride, carbide or silicide of a transition metal, the gap in r²SCAN can be too wide as well as too narrow."], "caution": "Some of these results are doubtful; see the notes after them.", "structure": {"cell": {"a": 4.892, "c": 8.334}, "sites": [["Rb", "2e", 0, 0, 0.25], ["Cu", "2b", 0.5, 0.5, 0], ["C", "4k", 0.1274, 0.5, 0.5]], "relaxed_in": "r²SCAN", "starting_structure": "a measured one from the Crystallography Open Database"}, "values": {"conductivity_W_per_m_K": null}, "ground_state": {"method": "r²SCAN", "program": "dft", "energy_above_hull_meV_per_atom": 264, "magnetic_order": "none"}, "notes_on_the_results": {"notes": ["The conductivity isn't settled, since the calculation gives its phonons a mean width of 36.4% of their frequencies, counting none as over 100%, which is too wide for the method, whose limit is 8%. That width may be the method's error, since the crystal has stiff bonds, with phonons up to 1990 cm⁻¹, and where such bonds swing, as in a molecular ion, this method can overstate four-phonon scattering. Without four-phonon scattering, whose calculated rates are unsure once they are so high, the mean width would be 5.3%. The fitted force constants give no imaginary phonon.", "The solution itself came to 1.73 W/(m K), as a mean over directions. That and the figures below may be far off, and count as no values. In our tests, crystals that were too anharmonic mostly came out at 0.4 to 0.9 times their measured conductivities, but CuI at 4 times. The force constants were fitted to the forces in 90 randomly displaced supercells, with Born charges found by perturbation theory with r²SCAN.", "By direction, the solution came to 2.49 W/(m K) in the plane of a and b, and 0.21 along c.", "The heat capacity is 1.49 MJ/(m³ K). In displacements as large as classical thermal motion's, the cubic forces are 24% of the harmonic ones. The strongest bonds set that figure, which says little of a loosely held atom. Over all the modes, most of which carry little heat, the phonons' widths are on average 36.4% of their frequencies, and would be 5.3% without four-phonon scattering. Four-phonon collisions make 34% of the scattering of those that carry the heat.", "Half of the heat is carried by phonons below 155 cm⁻¹, and nine tenths below 274, in a spectrum that reaches 1990 and whose widest gap runs from 672 to 1969. Half is carried by free paths of over 3.0 nm, in modes that hold 3.8% of the heat capacity. Half is carried by phonons that are faster than 9.3 km/s, and half by those that live longer than 0.28 ps. These medians follow whichever modes still carry the heat, so more scattering can raise them. Those figures are of the mean over directions. In the worst one, half of the heat is carried by modes that hold 0.14% of the heat capacity, and the carriers' velocities have a median component that way of 0.99 km/s, and their lifetimes a median of 4.9 ps. In the best, those are 1.3%, 9.7 km/s and 0.27 ps.", "By frequency, 39% of the heat is carried below 100 cm⁻¹, and from there, in steps of 50 cm⁻¹, the shares are 0, 27, 14, 14 and 4%, with 1% above 350. By branch, counted from the lowest at each wavevector, the first 6 carry 3, 3, 5, 1, 1 and 0%, and the other 18 together 87%.", "These are the 8 modes with the largest shares of the heat on this mesh of 1,183 wavevectors, each with its number of equivalent wavevectors, its frequency, speed and lifetime, and their joint share: branch 10 at q = (6/13, 1/13, 1/7), ×16, 84 cm⁻¹, 13 km/s, 0.34 ps, 1.5%; branch 10 at q = (5/13, 1/13, 1/7), ×16, 84 cm⁻¹, 13 km/s, 0.36 ps, 1.5%; branch 10 at q = (6/13, 1/13, 2/7), ×16, 84 cm⁻¹, 13 km/s, 0.32 ps, 1.5%; branch 10 at q = (5/13, 1/13, 2/7), ×16, 84 cm⁻¹, 13 km/s, 0.33 ps, 1.5%; branch 10 at q = (6/13, 1/13, 3/7), ×16, 84 cm⁻¹, 13 km/s, 0.31 ps, 1.4%; branch 10 at q = (5/13, 1/13, 3/7), ×16, 84 cm⁻¹, 13 km/s, 0.32 ps, 1.4%; branch 12 at q = (2/13, 1/13, 1/7), ×16, 155 cm⁻¹, 13 km/s, 0.31 ps, 1.4%; branch 12 at q = (2/13, 1/13, 2/7), ×16, 155 cm⁻¹, 13 km/s, 0.30 ps, 1.3%. The modes nearest Γ also stand for the longer waves that the mesh misses, so their shares, and those of the lowest frequencies, depend on the mesh. The four-phonon rates are sampled at random, so the lifetime and share of a mode that is scattered mostly that way can be far off.", "It would be 98% higher without four-phonon scattering, 1% higher with one isotope of each element, and 4% lower by relaxation times, which treat every collision as resisting the flow. The rise without four-phonon scattering is more than those collisions' share suggests, partly since it rests on modes with little other scattering, which are sampled coarsely. Tunnelling between modes gives 30% of it, or 0.51 W/(m K), which is left out of the shares of the heat above. In grains of 100 nm, whose walls scatter every phonon, it is 1.69 W/(m K), or 98% as much. That includes 0.51 W/(m K) of tunnelling, which was calculated again with the walls' scattering added to the modes' widths. Of the heat in those grains, tunnelling aside, half is carried below 155 cm⁻¹ and nine tenths below 274, and the lowest three branches carry 10%. With tunnelling, the conductivity within such a grain is 2.44 W/(m K) along a, 2.44 along b and 0.18 along c. Tunnelling isn't calculated again for the mean values without four-phonon scattering and with one isotope of each element, but is held at 0.51 W/(m K).", "By the fitted force constants, the lowest optical mode at Γ is 39 cm⁻¹, moving the atoms mostly perpendicular to c, with 63% of its kinetic energy on Cu, 23% on C and 13% on Rb; and the lowest mode of the waves that double the cell, at Z, is 16 cm⁻¹, moving the atoms mostly perpendicular to c, with 64% of its kinetic energy on Rb and 26% on Cu. Under 40 cm⁻¹ the fit can be off by tens of cm⁻¹, and can hide a weak instability. A mode can be low because its atoms are heavy, so these shares needn't show which atom is held most loosely.", "At 600 K its phonons are strongly damped. Heat then also shifts their frequencies, which is left out, and can change the value by a third or more. The widths and the four-phonon share may be too high, and the conductivity too low, since the crystal has stiff bonds, with phonons up to 1990 cm⁻¹, and where such bonds swing, as in a molecular ion, this method can overstate four-phonon scattering.", "A separate calculation of its harmonic spectrum, by frozen waves, found no imaginary mode at its own wavevectors."]}, "run_times": {"this_property": ["Drawing of randomly displaced supercells: 1 s on 4 vCPUs (AMD EPYC).", "r²SCAN single point, 54 runs: from 6 s (40 atoms, 8 k-points) to 46 s (40 atoms, 3×3×3 k-mesh) on 16 vCPUs, summing to 15 min.", "r²SCAN single point, 40 runs: from 21 s (24 atoms, 12 k-points) to 52 s (40 atoms, 6 k-points) on 4 vCPUs (Intel Xeon), summing to 24 min.", "r²SCAN DFPT permittivity and Born charges with their ground state (8 atoms, 72 k-points, further k-points of its own for the field's response): 71 s on 4 vCPUs (Intel Xeon).", "phono3py and FourPhonon, phonon Boltzmann transport with three-phonon scattering and randomly sampled four-phonon processes, after a fit of force constants to given forces (8 atoms, 1,183 three-phonon q-points): 2.4 min on 16 vCPUs (AMD EPYC).", "Together these used 6.3 vCPU-hours."]}}